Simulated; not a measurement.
{"formula": "Mg5Ag", "space_group": "P4/mmm", "property": "Bader charges", "method": {"name": "r²SCAN, with Bader's analysis of the density", "program": "our DFT code", "known_error": "In our tests on over 100 crystals, our DFT code's and VASP's mean charges of an element differed by 0.01 e in the median, and by about 0.3 e at most, in perchlorates, where our DFT code's match a calculation with all the electrons."}, "notes": ["Sites are numbered by element in the order of the structure's list, and are given only where an element's atoms differ by 0.05 e or more.", "A Bader charge is not an oxidation state: in a salt it's usually smaller, and in an alloy it also counts how the atoms share the space.", "Our own script averages the atoms' charges, and gives any maximum of the density on a bond between two like atoms of a non-metal or metalloid to those atoms.", "Electrons between the atoms, as in an electride, count as an atom's unless the density has a maximum there."], "values": {"mean_charges_e": {"Mg": 0.43, "Ag": -2.17}, "charges_of_unlike_sites_e": {"Mg1": -0.05, "Mg2": 1.29, "Mg3": -0.18}, "mean_basin_volumes_Å3": {"Mg": 18.0, "Ag": 36.0}}, "structure": {"cell": {"a": 3.346, "c": 11.26}, "sites": [["Mg", "1a", 0, 0, 0], ["Mg", "2g", 0, 0, 0.3588], ["Mg", "2h", 0.5, 0.5, 0.1781], ["Ag", "1d", 0.5, 0.5, 0.5]], "relaxed_in": "r²SCAN", "starting_structure": "a calculated one from the Alexandria database"}, "ground_state": {"method": "r²SCAN", "program": "our DFT code", "energy_above_hull_meV_per_atom": 33, "magnetic_order": "none"}, "run_times": {"this_property": ["Our DFT code, r²SCAN single point with Bader charges (6 atoms, 726 k-points): 17 s on 4 vCPUs (Intel Xeon)."]}}